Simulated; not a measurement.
{"formula": "Mn2TaTe3", "space_group": "P2_1/m", "property": "Bader charges", "method": {"name": "r²SCAN+rVV10, with Bader's analysis of the density", "program": "our DFT code", "known_error": "In our tests on over 100 crystals, our DFT code's and VASP's mean charges of an element differed by 0.01 e in the median, and by about 0.3 e at most, in perchlorates, where our DFT code's match a calculation with all the electrons."}, "notes": ["Sites are numbered by element in the order of the structure's list, and are given only where an element's atoms differ by 0.05 e or more.", "A Bader charge is not an oxidation state: in a salt it's usually smaller, and in an alloy it also counts how the atoms share the space.", "Our own script averages the atoms' charges, and gives any maximum of the density on a bond between two like atoms of a non-metal or metalloid to those atoms.", "Electrons between the atoms, as in an electride, count as an atom's unless the density has a maximum there.", "The values leave out spin–orbit coupling.", "The remaining notes are on the crystal's structure and ground state.", "The magnetic orders were compared without spin–orbit coupling, which is strong on Ta, and can change which is lowest.", "r²SCAN+rVV10 can give a metal moments that are too large, or that the real one lacks, and can choose the wrong order.", "r²SCAN's large moments on Mn made several metals' volumes over 5% too large in our tests."], "values": {"mean_charges_e": {"Mn": 0.58, "Ta": 1.01, "Te": -0.72}, "charges_of_unlike_sites_e": {"Mn1": 0.47, "Mn2": 0.69, "Te1": -0.75, "Te2": -0.7, "Te3": -0.73}, "mean_basin_volumes_Å3": {"Mn": 13.8, "Ta": 17.0, "Te": 36.0}}, "structure": {"cell": {"a": 7.779, "b": 3.832, "c": 10.537, "beta": 103.51}, "sites": [["Mn", "2e", 0.0536, 0.25, 0.4243], ["Mn", "2e", 0.6149, 0.25, 0.0873], ["Ta", "2e", 0.2021, 0.25, 0.702], ["Te", "2e", 0.5664, 0.25, 0.8251], ["Te", "2e", 0.7059, 0.25, 0.4772], ["Te", "2e", 0.9639, 0.25, 0.166]], "relaxed_in": "r²SCAN+rVV10", "starting_structure": "a calculated one from the Alexandria database"}, "ground_state": {"method": "r²SCAN+rVV10", "program": "our DFT code", "energy_above_hull_meV_per_atom": 137, "magnetic_order": "antiferromagnetic"}, "run_times": {"this_property": ["Our DFT code, r²SCAN+rVV10 single point with Bader charges (24 atoms, 168 k-points, spin-polarised): 3.1 min on 16 vCPUs (Intel Xeon)."]}}